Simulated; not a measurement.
{"formula": "Na2CeInSe4", "space_group": "P2/m", "property": "Bader charges", "method": {"name": "r²SCAN+rVV10, with Bader's analysis of the density", "program": "our DFT code", "known_error": "In our tests on over 100 crystals, our DFT code's and VASP's mean charges of an element differed by 0.01 e in the median, and by about 0.3 e at most, in perchlorates, where our DFT code's match a calculation with all the electrons."}, "notes": ["Sites are numbered by element in the order of the structure's list, and are given only where an element's atoms differ by 0.05 e or more.", "A Bader charge is not an oxidation state: in a salt it's usually smaller, and in an alloy it also counts how the atoms share the space.", "Our own script averages the atoms' charges, and gives any maximum of the density on a bond between two like atoms of a non-metal or metalloid to those atoms.", "Electrons between the atoms, as in an electride, count as an atom's unless the density has a maximum there.", "The remaining notes are on the crystal's structure and ground state.", "r²SCAN leaves the 4f electron of trivalent Ce at the Fermi level, which can make an insulator a metal. A partly filled 4f shell has several states in r²SCAN, and a calculation can end in one that is up to 0.1 eV per atom above the lowest.", "r²SCAN+rVV10 can give a metal moments that are too large, or that the real one lacks, and can choose the wrong order."], "caution": "The crystal's structure or ground state is in some doubt; see the notes after the results.", "values": {"mean_charges_e": {"Na": 0.86, "Ce": 1.81, "In": 1.24, "Se": -1.19}, "charges_of_unlike_sites_e": {"Se1": -1.24, "Se2": -1.14}, "mean_basin_volumes_Å3": {"Na": 9.6, "Ce": 20.6, "In": 17.7, "Se": 36.8}}, "structure": {"cell": {"a": 7.144, "b": 4.129, "c": 7.347, "beta": 109.25}, "sites": [["Na", "1a", 0, 0, 0], ["Na", "1e", 0.5, 0.5, 0], ["Ce", "1f", 0, 0.5, 0.5], ["In", "1g", 0.5, 0, 0.5], ["Se", "2m", 0.2568, 0, 0.7403], ["Se", "2n", 0.2736, 0.5, 0.2713]], "relaxed_in": "r²SCAN+rVV10", "starting_structure": "a calculated one from the Alexandria database"}, "ground_state": {"method": "r²SCAN+rVV10", "program": "our DFT code", "energy_above_hull_meV_per_atom": 40, "magnetic_order": "ferromagnetic", "kind_of_order_is_decided_in_this_method": false}, "notes_on_the_results": {"notes": ["The remaining notes are on the crystal's structure and ground state.", "The magnetic order is undecided, since the lowest states are too close to rank with confidence."]}, "run_times": {"this_property": ["Our DFT code, r²SCAN+rVV10 single point with Bader charges (8 atoms, 432 k-points, spin-polarised): 95 s on 16 vCPUs (Intel Xeon)."]}}